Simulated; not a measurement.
{"formula": "V2FeGa", "space_group": "Ama2", "property": "relaxed structure and formation energy", "method": {"name": "r²SCAN", "program": "dft", "known_error": "On magnetic metals in our tests, it missed measured formation enthalpies by 0.08 eV per atom and volumes by 2% on average. Its competing phases and elements may have used any of our builds. Put on one zero, their energies agreed within 0.13 meV per atom in nine of ten, but about one magnetic run in fifty ended in another state."}, "notes": ["A learned potential took the relaxation's first steps, and DFT finished it. No distortion of lower symmetry was looked for, except any that an order of spins or orbitals brings, so the crystal may be unstable against one.", "The hull is built from a list of measured and predicted phases of these elements, in the same method. Most of those were relaxed by a learned potential and then loosely by DFT, which in a few left the potential's cell as it was.", "In our tests the cohesive energies of 22 transition metals missed by 0.4 eV per atom on average, and a compound carries its elements' errors in proportion.", "The states at the Fermi level are averaged over about 0.1 eV.", "A label such as V1 counts that element's sites, in the structure's order.", "The formation energy is relative to bcc V, ferromagnetic bcc Fe and α-Ga.", "r²SCAN puts the magnetic metals Cr, Fe and Co too low in energy beside many of their compounds, so one that has been made can seem unstable, most of all where that element is among its competing phases. In our tests, the formation energies of CoSb, Co₂P, Zr₂Co, HfCo₂, FeGe, FeSi and Cr₃Si lay about 0.1 to 0.2 eV per atom above measured ones, but those of Pt's alloys with Cr or Fe (CrPt₃, FePt, FePt₃ and Fe₃Pt) lay about as far below.", "r²SCAN can give a metal moments that are too large, or that the real one lacks, and can choose the wrong order."], "values": {"formation_energy_eV_per_atom": -0.18, "energy_above_hull_meV_per_atom": 51, "cohesive_energy_eV_per_atom": 4.39, "band_gap_eV": 0.0, "states_at_fermi_level_per_eV_per_atom": 0.48, "unenhanced_sommerfeld_coefficient_mJ_per_K2_per_mol_of_atoms": 1.12, "density_g_per_cm3": 7.35, "volume_Å3_per_atom": 12.85, "magnetic_order": "ferrimagnetic", "kind_of_order_is_decided_in_this_method": true, "net_moment_μB_per_formula_unit": 0.85, "dimensions_of_bonding": 3, "is_polar": true, "nearest_neighbours_Å": {"V–V": 2.32, "V–Fe": 2.33, "Fe–Ga": 2.59}, "neighbours": {"V1": "6 V (2 at 2.32, 2 at 2.85 and 2 at 2.91 Å, the nearest two 180° apart), 4 Ga (2 at 2.62 and 2 at 2.63 Å) and 4 Fe (2 at 2.86 and 2 at 2.90 Å)", "V2": "4 Fe (1 at 2.33, 1 at 2.38 and 2 at 2.85 Å), 4 Ga (3 at 2.62 and 1 at 2.64 Å) and 6 V (2 at 2.82, 2 at 2.85 and 2 at 2.91 Å)", "Fe": "8 V (2 at 2.33 to 2.38 and 6 at 2.85 to 2.90 Å), 4 Ga (2 at 2.59 and 2 at 2.62 Å) and 2 Fe at 2.87 Å", "Ga": "4 Fe (2 at 2.59 and 2 at 2.62 Å) and 8 V (5 at 2.62, 2 at 2.63 and 1 at 2.64 Å) [icosahedron]"}, "lowest_mixture_of_other_formulas": [{"formula": "VFe3", "space_group": "Immm", "share_of_atoms": 0.333, "formation_energy_eV_per_atom": -0.115, "structure_is_from": "our own calculations"}, {"formula": "V3Ga", "space_group": "Fm-3m", "share_of_atoms": 0.333, "formation_energy_eV_per_atom": -0.278, "structure_is_from": "our own calculations"}, {"formula": "VGa", "space_group": "P4/mmm", "share_of_atoms": 0.333, "formation_energy_eV_per_atom": -0.301, "structure_is_by_analogy": true}], "energy_above_that_mixture_meV_per_atom": 51}, "structure": {"cell": {"a": 4.64, "b": 6.671, "c": 6.642}, "sites": [["V", "4a", 0, 0, 0], ["V", "4b", 0.25, 0.1207, 0.373], ["Fe", "4b", 0.25, 0.3736, 0.1211], ["Ga", "4b", 0.25, 0.2458, 0.7476]], "relaxed_in": "r²SCAN", "before_relaxation": {"source": "a calculated one from the Alexandria database", "space_group": "Ama2", "cell": {"a": 4.618, "b": 6.644, "c": 6.592}, "sites": [["V", "4a", 0, 0, 0], ["V", "4b", 0.25, 0.117, 0.3722], ["Fe", "4b", 0.25, 0.372, 0.1184], ["Ga", "4b", 0.25, 0.2421, 0.7446]]}}, "notes_on_the_results": {"notes": ["Learned potentials relaxed some other structures of this formula and put them higher, and DFT didn't calculate them. The nearest is in space group Cmm2, and is estimated to lie about 85 meV per atom higher.", "The relaxed crystal is itself among the listed phases, one from Alexandria."]}, "run_times": {"relaxation_and_ground_state": ["The learned potential PET-OMat, first guess at the structure, which DFT may not use (8 atoms): 14 s on 4 vCPUs (Intel Xeon).", "r²SCAN single point, 3 runs (8 atoms, spin-polarised): from 73 s (96 k-points) to 3.0 min (288 k-points, light settings) on 4 vCPUs (Intel Xeon), summing to 6.9 min.", "r²SCAN relaxation, 3 runs (spin-polarised): from 15 s (8 atoms, 360 k-points, 7 steps) to 36 s (16 atoms, 200 k-points, 6 steps) on 16 vCPUs, summing to 83 s.", "r²SCAN single point, 9 runs (8 atoms, light settings): from 17 s (320 k-points) to 44 s (320 k-points, spin-polarised) on 4 vCPUs (Intel Xeon), summing to 4.8 min.", "r²SCAN single point, 12 runs (spin-polarised): from 8 s to 20 s (both of those: 16 atoms, 160 k-points, light settings) on 16 vCPUs (AMD EPYC), summing to 2.5 min.", "r²SCAN single point with band energies (8 atoms, 864 k-points, bands at 329 k-points, spin-polarised): 19 s on 16 vCPUs (AMD EPYC).", "Together these used 1.9 vCPU-hours."]}}